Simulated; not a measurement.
{"formula": "Na2InAlS4", "space_group": "I-4", "property": "effective masses", "method": {"name": "r²SCAN+rVV10 without spin–orbit coupling or phonons, as the bare bands' conductivity masses, averaged over each edge's carriers at 300 K", "program": "The DFT code and BoltzTraP2 26.3.1", "known_error": "In our tests against HSE06 with spin–orbit coupling, r²SCAN's mean masses were 8% off for the electrons of 12 semiconductors and 13% off for the holes of nine, which were mostly too light."}, "notes": ["A carrier's mass is the harmonic mean over directions.", "The distance to the next band is the least at one k-point, among the states within 0.1 eV of the edge.", "The remaining notes are on the crystal's structure and ground state.", "The gap in r²SCAN+rVV10 is typically 20 to 30% too narrow, by our tests."], "structure": {"cell": {"a": 6.412, "c": 9.293}, "sites": [["Na", "2a", 0, 0, 0], ["Na", "2c", 0, 0.5, 0.25], ["In", "2b", 0, 0, 0.5], ["Al", "2d", 0, 0.5, 0.75], ["S", "8g", 0.1995, 0.266, 0.6326]], "relaxed_in": "r²SCAN+rVV10", "starting_structure": "a calculated one, made by putting other elements into a structure from the Materials Project or the Crystallography Open Database and relaxing it with the learned potential PET-OMat"}, "values": {"electron_mass_mₑ": 0.35, "electron_density_of_states_mass_mₑ": 0.34, "effective_density_of_conduction_states_at_300_K_per_cm3": 4.9e+18, "conduction_bottom_at": "Γ", "distance_to_the_next_conduction_band_eV": 1.2, "hole_mass_mₑ": 1.1, "hole_masses_by_direction_mₑ": {"in the ab plane": 1.6, "along c": 0.71}, "hole_density_of_states_mass_mₑ": 1.1, "effective_density_of_valence_states_at_300_K_per_cm3": 3e+19, "valence_top_at": "Γ", "distance_to_the_next_valence_band_eV": 0.31}, "ground_state": {"method": "r²SCAN+rVV10", "program": "dft", "energy_above_hull_meV_per_atom": 36, "magnetic_order": "none"}, "run_times": {"this_property": ["r²SCAN+rVV10 single point with band energies, 2 runs (8 atoms, 4×4×4 k-mesh): 11 s (bands at 40 k-points) and 12 s (bands at 48 k-points) on 4 vCPUs (AMD EPYC).", "r²SCAN+rVV10 single point with band energies, 4 runs (8 atoms, 4×4×4 k-mesh): from 7 s (bands at 237 k-points) to 11 s (bands at 320 k-points) on 16 vCPUs (AMD EPYC), summing to 39 s.", "BoltzTraP2, band interpolation and Boltzmann transport (8 atoms, 4 bands, 574 irreducible k-points): 21 s on 4 vCPUs (Intel Xeon).", "Together these used 13 vCPU-minutes."]}}